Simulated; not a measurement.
{"what": "The least recoil energy that knocks HfCl₄ off a surface, as in sputtering and in the ion step of plasma atomic layer etching", "surface": "bare amorphous HfO₂, then modified (O replaced by 2 Cl: 6 in the cell, or 5.0 per nm²)", "kick": "It's given to the group HfCl₄, led by its Hf, with ligands that it shared with its neighbours, along the outward normal. All its atoms get the same velocity, whereas a real collision usually hits one. Of a recoil of the Hf alone, only 56% would be the motion of the group as a whole, so its threshold could be quite different.", "series": "Other records change the material, its ending, the modifier, its coverage, the kicked atoms or the angle.", "method": "Born–Oppenheimer molecular dynamics in plane-wave PAW DFT, with r²SCAN in VASP, a cutoff of 400 eV and no dipole correction. It has Γ alone, Gaussian smearing of 0.08 eV, whose free energy it follows, and the PAW files Cl, H, Hf_pv and O.", "search": "The kicked atoms are given one common velocity, and the rest start still, at 0 K. Velocity Verlet moves them on VASP's forces, with no thermostat and a time step that keeps each move under about 0.1 Å. As bonds stretch, the electrons are solved again from spin-polarised starts, and a lower state is taken. A trial near the threshold then goes back to about where that state became the lower. The energy that it still gains is added to the outward motion of the kicked atoms and their ligands. A trial ends once the leading atom has turned back, or has come clear, with whatever it carries, by 2.5 Å more than the covalent radii's sum and at least 4 Å, or by 0.8 Å less once it's over the whole slab and pulled by under 0.2 eV/Å. One that does neither in 1.6 ps or 700 steps, or that nears the slab's next image, counts as not leaving. One that is clear counts as leaving if it has energy to spare. That is its kinetic energy along the normal, less the binding that remains and the numerical drift of the total energy, of which a hot molecule, or one with atoms that weren't kicked, is charged only its rise's share. The binding comes from the slab and the fragment calculated apart, each neutral and as it stands. Kicks are tried until one that takes it off and one that doesn't lie within 6%. That assumes that a stronger kick never does less, which can fail where the atom runs into others or can take them with it. Where that seemed likely, a weaker kick was tried too.", "limits": "This is one site and one direction, and counts only the first flight. What leaves is taken to be neutral, and the electrons stay in their lowest state that was found. Their total spin is free to change, which a real flight may be too quick for, and would then cost more. There are no vibrations, which would spread the threshold, and no spin–orbit coupling, which would lower it for a heavy open-shell atom. It isn't the ion energy at which sputtering begins, since an ion passes on only part of its energy, and that has to be turned outwards.", "check_against_measurements": "Three thresholds in r²SCAN were checked against electron-beam damage. A threshold's largest part is the energy to free an atom, which was checked by 24 elements' cohesive energies, without zero-point or spin–orbit terms. In r²SCAN those are a mean of 0.36 eV (6%) off, and the differences between elements 0.51 eV (25%), of which 94% have the right sign. The three thresholds meet the marks that were set beforehand, and those differences miss theirs, of 20%. Neither check has a surface of this sort, so it's unchecked.", "slab": "Hf₂₈Cl₁₂H₆O₅₃, over 119 Å². The slab was cut from a glass that the learned potential PET-MAD-S 1.6 quenched from the melt, and that r²SCAN+rVV10 relaxed to zero stress. Its lower part is held, and carries three split water molecules. That potential placed the water, and annealed the slab, and r²SCAN+rVV10 then chose among several forms. Of the surface before its modification: This is one patch of 1.2 nm² of one glass, whose sites differ from each other and from other patches'. The modified layer is the lowest, in r²SCAN+rVV10 in our DFT code, of those that learned potentials proposed after 11,394 trial structures. A plasma leaves a layer that is less ordered, and often thicker. Its lattice is r²SCAN+rVV10's, from our DFT code. Its free atoms were relaxed in r²SCAN in VASP, to a largest force of 0.04 eV/Å.", "threshold_in_r²SCAN": {"eV": 2.49, "between_eV": [2.446, 2.581], "found": "where the spare energy vanishes, by interpolation", "the_Hf_leaves_just_above_it_as": "HfCl₄", "ratio_to_the_frozen_removal_energy": 0.64}, "the_kicked_atoms": {"about": "In r²SCAN, before the kick. Bonds are judged by distance, up to 1.25 times the covalent radii's sum, but none is counted between a compound's cations, and only one for an H on a non-metal. Bader's charges scatter by about 0.1 e between like atoms.", "kicked_mass_Da": 320.3, "depth_of_the_Hf_under_the_highest_atom_Å": 1.94, "bonds_to_the_rest_Å": {"Hf–O": [2.24], "Hf–Cl": [2.72], "Cl–Hf": [2.48]}, "bonds_within_the_group_Å": {"Hf–Cl": [2.31, 2.32, 2.33, 2.61]}, "Bader_charges_e": {"the_kicked_Hf": 2.38, "the_whole_group": -0.01, "mean_of_the_atoms_that_hold_it": {"Cl": -0.69, "Hf": 2.53, "O": -1.34}}, "the_slab's_gap_on_these_k_points_eV": 4.23}, "frozen_removal_energy": {"about": "The energy to take the kicked atoms far away with every atom frozen, theirs and the slab's, as single points on the r²SCAN structure. The slab and the free atoms are each neutral, and each the lowest that a few starting spins led to. The other methods start from r²SCAN's electronic states, and only rVV10 has long-range dispersion. Nothing relaxes, so it's more than a desorption energy.", "eV": {"r²SCAN": 3.89, "r²SCAN+rVV10": 4.47, "PBEsol": 3.71, "RPBE": 2.38, "HSE06": 3.54}, "the_methods": "agree that it costs energy", "spread_eV": 2.09, "spread_%_of_r²SCAN's": 53.6, "moments_in_r²SCAN_μB": {"free HfCl₄": 0, "the slab that is left": 0.0}}, "trials_in_r²SCAN": [{"kick_eV": 2.181, "outcome": "HfCl₄ comes clear, but would fall back", "after_fs": 812, "steps_calculated": 272, "highest_rise_of_the_group's_centre_Å": 2.59, "kinetic_energy_along_the_normal_eV": 0.0, "binding_that_remains_eV": 0.11, "spare_eV": -0.35, "drift_of_the_total_energy_%_of_the_kick": 11.1}, {"kick_eV": 2.446, "outcome": "HfCl₄ comes clear, but would fall back", "after_fs": 503, "steps_calculated": 169, "highest_rise_of_the_group's_centre_Å": 2.93, "binding_that_remains_eV": 0.11, "spare_eV": -0.04, "drift_of_the_total_energy_%_of_the_kick": 6.4}, {"kick_eV": 2.581, "outcome": "HfCl₄ leaves", "after_fs": 467, "steps_calculated": 157, "highest_rise_of_the_group's_centre_Å": 3.04, "binding_that_remains_eV": 0.09, "spare_eV": 0.11, "drift_of_the_total_energy_%_of_the_kick": 5.8}, {"kick_eV": 3.451, "outcome": "HfCl₄ leaves", "after_fs": 293, "steps_calculated": 99, "highest_rise_of_the_group's_centre_Å": 2.85, "binding_that_remains_eV": 0.06, "spare_eV": 0.96, "drift_of_the_total_energy_%_of_the_kick": 3.4}, {"kick_eV": 5.752, "outcome": "HfCl₄ leaves", "after_fs": 239, "steps_calculated": 81, "highest_rise_of_the_group's_centre_Å": 3.41, "kinetic_energy_along_the_normal_eV": 2.82, "binding_that_remains_eV": 0.05, "spare_eV": 2.71, "drift_of_the_total_energy_%_of_the_kick": 2.4}], "the_slowest_flight_that_left": {"about": "In r²SCAN, after the kick of 2.581 eV. The rise, the kinetic energy and the pull are along the normal, for the centre of mass of the kicked atoms with any ligands that hung on them, less any that have broken away. Their moment is that within the PAW spheres, which hold only part of it.", "columns": ["fs", "rise_Å", "kinetic_energy_eV", "the_cell's_potential_energy_eV", "pull_back_eV_per_Å", "moment_μB"], "rows": [[44.04, 0.51, 1.68, 0.67, 2.17, 0.0], [104.04, 1.02, 0.98, 1.08, 0.26, 0.0], [170.04, 1.51, 0.76, 1.56, 0.92, 0.0], [254.04, 2.01, 0.47, 1.49, 0.29, 0.0], [353.03, 2.51, 0.4, 1.82, 0.1, 0.0], [458.03, 3.0, 0.35, 1.61, 0.11, 0.0]], "hardest_pull_eV_per_Å": 2.28, "at_a_rise_of_Å": 0.38, "as_HfCl₄_comes_clear": {"angle_from_the_normal_deg": 30, "kinetic_energy_of_its_sideways_motion_eV": 0.12, "kinetic_energy_of_its_rotation_and_vibration_eV": 0.36, "kinetic_energy_of_the_slab_eV": 0.26, "largest_move_of_an_atom_of_the_slab_Å": 0.7}}, "tests_of_the_method": {"The frozen removal energy in r²SCAN on a shifted 2×2 mesh": {"eV": 3.9, "difference_eV": 0.01, "difference_%": 0.3}}, "structure": {"about": "In Å, with atoms counted from 0.", "cell": [[11.045, 0.0, 0.0], [-0.301, 10.819, 0.0], [0.0, 0.0, 28.2]], "symbols": ["O", "O", "O", "Hf", "Hf", "O", "O", "O", "Hf", "O", "Hf", "Hf", "O", "O", "O", "O", "O", "Hf", "O", "Hf", "Hf", "O", "O", "O", "O", "O", "O", "Hf", "O", "O", "Hf", "O", "Hf", "Hf", "O", "Hf", "O", "O", "O", "Hf", "O", "H", "H", "O", "H", "H", "O", "H", "H", "O", "Hf", "O", "O", "O", "O", "Hf", "Hf", "O", "O", "Hf", "O", "O", "Hf", "O", "O", "O", "O", "Hf", "O", "Hf", "O", "Hf", "O", "O", "O", "O", "Hf", "Hf", "Hf", "Hf", "O", "O", "Hf", "O", "Hf", "O", "O", "Cl", "Cl", "Cl", "Cl", "Cl", "Cl", "Cl", "Cl", "Cl", "Cl", "Cl", "Cl"], "positions": [[4.261, 1.958, 4.916], [9.528, 8.735, 4.066], [10.165, 4.413, 4.75], [1.026, 4.792, 4.981], [-0.088, 9.996, 4.558], [4.146, 7.474, 2.655], [6.901, 8.256, 4.61], [1.971, 3.436, 3.627], [3.057, 7.979, 4.209], [5.046, 4.194, 6.951], [2.333, 1.742, 4.914], [5.618, 2.347, 6.356], [9.872, 0.572, 5.287], [7.57, 2.533, 5.751], [1.544, 9.102, 3.87], [0.983, 5.385, 6.872], [2.018, 6.307, 4.3], [8.725, 8.243, 5.782], [9.403, 6.454, 6.39], [8.717, 4.309, 6.109], [5.617, 9.168, 6.042], [10.53, 9.066, 6.431], [4.279, 2.08, 8.061], [5.564, 0.263, 6.567], [1.72, 0.124, 5.932], [3.958, 7.954, 6.117], [6.887, 7.56, 6.973], [8.797, 1.012, 6.78], [7.66, 9.826, 6.836], [9.74, 2.813, 7.216], [-0.152, 6.857, 7.828], [7.726, 4.499, 7.956], [0.732, 10.249, 7.7], [0.517, 3.438, 7.92], [1.548, 3.061, 6.13], [6.206, 5.764, 7.69], [1.466, 8.172, 7.661], [6.846, 1.814, 8.203], [5.192, 9.052, 8.168], [3.387, 7.977, 8.179], [6.962, 5.309, 5.578], [6.879, 6.044, 4.958], [6.892, 8.544, 3.691], [1.034, 0.885, 3.479], [0.503, 1.544, 3.021], [2.618, 3.776, 3.006], [4.565, 9.685, 4.312], [4.377, 10.627, 4.22], [3.936, 6.808, 2.0], [4.188, 6.144, 8.336], [4.05, 3.936, 8.805], [9.371, 8.087, 8.752], [9.987, 0.177, 8.24], [10.371, 5.084, 8.713], [2.827, 10.202, 8.578], [5.172, 0.311, 8.654], [7.347, 8.689, 8.801], [1.022, 1.465, 8.309], [3.852, 2.929, 10.681], [7.536, 3.102, 9.523], [0.026, 3.13, 10.03], [0.248, 7.01, 10.082], [4.888, 1.798, 11.932], [6.681, 6.876, 9.499], [0.442, 9.892, 9.715], [4.4, 0.338, 10.595], [6.628, 10.469, 9.525], [10.797, 1.07, 9.952], [8.273, 4.714, 10.739], [10.323, 5.006, 10.727], [8.877, 1.743, 10.172], [2.285, 10.184, 10.668], [2.13, 3.999, 9.141], [6.516, 1.903, 10.871], [8.047, 8.964, 10.743], [2.844, 8.183, 10.23], [10.053, 8.697, 10.682], [6.569, 5.734, 11.146], [7.667, 11.005, 11.133], [1.318, -1.543, 14.241], [9.676, 10.632, 11.368], [1.203, 5.109, 11.478], [1.879, 3.199, 11.14], [0.907, 8.842, 12.043], [1.796, 7.037, 11.491], [5.862, 4.396, 9.666], [1.609, 1.175, 11.006], [2.98, 2.792, 13.409], [3.983, 5.761, 11.415], [6.753, 0.271, 13.27], [-1.426, 6.83, 12.392], [2.507, -3.849, 13.94], [-0.533, -2.556, 15.196], [6.393, 7.364, 12.839], [3.558, -0.552, 13.068], [-0.617, 3.359, 12.706], [11.111, 11.377, 14.137], [6.119, 3.892, 12.964], [2.588, -1.28, 16.176]], "held_atoms": [0, 1, 2, 3, 4, 5, 6, 7, 8, 9, 10, 11, 12, 13, 14, 15, 16, 17, 18, 19, 20, 21, 22, 23, 24, 25, 26, 27, 28, 29, 30, 31, 32, 33, 34, 35, 36, 37, 38, 39, 40, 41, 42, 43, 44, 45, 46, 47, 48], "kicked_atoms": [79, 92, 96, 98, 91], "direction_of_the_kick": [0, 0, 1], "moves_of_over_0.2_Å_by_the_end_of_the_trial_at_2.581_eV": {"Hf 79": [0.76, -0.58, 3.29], "O 83": [0.11, 0.01, -0.18], "Cl 88": [0.05, 0.33, 0.62], "Cl 90": [0.4, 0.09, 0.16], "Cl 91": [-0.44, 0.07, 1.98], "Cl 92": [1.35, -0.51, 4.0], "Cl 93": [0.54, -0.21, 0.2], "Cl 94": [0.08, 0.23, 0.11], "Cl 96": [0.56, -0.84, 2.65], "Cl 98": [1.51, -0.28, 2.32]}}, "run_times": ["r²SCAN relaxation in VASP (99 atoms): 951 s on 16 vCPUs (Intel Xeon).", "single point in VASP (r²SCAN), 9 runs (94 to 99 atoms): 194 to 1,087 s each on 16 vCPUs (AMD EPYC, Intel Xeon).", "single points of a free atom or molecule in VASP, in several spin states (r²SCAN), 6 runs (5 atoms): 184 to 391 s each on 16 vCPUs (AMD EPYC, Intel Xeon).", "a leg of a r²SCAN trajectory in VASP, 13 runs (99 atoms): 434 to 5,400 s each on 16 vCPUs (AMD EPYC, Intel Xeon).", "single points in VASP (r²SCAN, r²SCAN+rVV10, PBEsol, RPBE), 2 runs (94 to 99 atoms): 281 to 363 s each on 16 vCPUs (AMD EPYC, Intel Xeon).", "single points of a free atom or molecule in VASP, in several spin states (r²SCAN, r²SCAN+rVV10, PBEsol, RPBE) (5 atoms): 278 s on 16 vCPUs (Intel Xeon).", "r²SCAN single point in VASP, with Bader's charges by critic2 (99 atoms): 180 s on 16 vCPUs (Intel Xeon).", "single points in VASP (r²SCAN, HSE06), 2 runs (94 to 99 atoms): 1,295 to 1,361 s each on 16 vCPUs (AMD EPYC, Intel Xeon).", "single points of a free atom or molecule in VASP, in several spin states (r²SCAN, HSE06) (5 atoms): 307 s on 16 vCPUs (AMD EPYC)."]}